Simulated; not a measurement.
{"formula": "Ni7Pd", "space_group": "P-6m2", "property": "magnetocrystalline anisotropy and orbital moments", "method": {"name": "r²SCAN with spin–orbit coupling, in the projected form, by second variation, summed by tetrahedra, without the spins' canting", "program": "dft", "known_error": "On 20 ferromagnetic metals in our tests, given their measured structures and orders, it had the measured easy direction for 16 and the anisotropy constant within a factor of two for 10, but another order can reverse its sign. r²SCAN has no unique form for spins that can tilt. On 60 random magnets with small cells, in the DFT code but with smearing, older PAW data and coarser k-meshes, the spin–orbit part in its multicollinear form, which we trust less, differed from the projected form's by a median of 21%, and had the other sign for 6."}, "notes": ["The anisotropy is for 0 K, and includes the dipolar energy. We haven't tested the orbital moments against measurements.", "An element's sites are numbered as they come in the structure.", "The remaining notes are on the crystal's structure and ground state.", "r²SCAN can give a metal moments that are too large, or that the real one lacks, and can choose the wrong order."], "caution": "The crystal's structure or ground state is in some doubt; see the notes after the results.", "values": {"anisotropy_constant_MJ_per_m3": -1.89, "anisotropy_energy_meV_per_magnetic_atom": -0.15, "easy_plane_at_right_angles_to": "c", "direction_is_clear_of_the_k_point_error": true, "field_that_turns_it_out_of_the_plane_T": 6.3, "spin_magnetisation_T": 0.75, "orbital_moments_μB": {"spins along c": {"Ni1": 0.055, "Ni2": 0.058, "Ni3": 0.057, "Pd": 0.027}, "spins along a": {"Ni1": 0.063, "Ni2": 0.061, "Ni3": 0.061, "Pd": 0.028}}}, "structure": {"cell": {"a": 4.989, "c": 4.154}, "sites": [["Ni", "1a", 0, 0, 0], ["Ni", "3j", 0.5042, 0.4958, 0], ["Ni", "3k", 0.833, 0.167, 0.5], ["Pd", "1d", "1/3", "2/3", 0.5]], "relaxed_in": "r²SCAN", "starting_structure": "a calculated one from the Alexandria database"}, "ground_state": {"method": "r²SCAN", "program": "dft", "energy_above_hull_meV_per_atom": 84, "magnetic_order": "ferromagnetic"}, "notes_on_the_results": {"notes": ["Spin–orbit coupling is added to the collinear state by second variation. In r²SCAN the spin moments within atomic spheres are Ni1 0.85, Ni2 0.85, Ni3 0.86, Pd 0.30 μB. The magnetic atoms are taken to be those of Ni1, Ni2 and Ni3.", "The spins lie in the plane at right angles to c. Along c they cost 0.151 meV per magnetic atom more, so K = −1.89 MJ/m³, to within about 0.07 from the k-points and how they are summed.", "In meV per magnetic atom, the energy along a less that along c is made of −0.140 from spin–orbit coupling in second variation with smearing, −0.011 from removing the smearing and +0.000 from the dipolar fields between the atoms (without a sample's shape). Half the change in each element's spin–orbit energy is Ni −0.106, Pd −0.034. That splits what two elements cause together equally between them, and would add up to the first part if second order were exact.", "Orbital moments are means over a site's atoms, projected on orthogonalised (Löwdin) atomic orbitals, in second variation, and positive where parallel to the atom's spin.", "As a magnet it has no easy axis, and so no magnetic hardness.", "The dipolar part is summed over the spin density of the run without spin–orbit coupling. It leaves out each atom's field on itself, taking an atom to be all the points that lie nearest to it.", "In its projected form, r²SCAN sees the spin density only along the direction that is being tested, so a tilt of the spins away from that direction has no exchange field. Symmetry lets the spins cant when they lie along some of these directions. The projected form leaves out the energy of that canting, which can exceed the whole anisotropy, and reverse its sign.", "The finest k-mesh has 15,552 points. The directions' energies are summed on it by tetrahedra, which have no smearing but converge more slowly with the k-mesh. The density, the spin and orbital moments and the elements' shares have a Gaussian smearing of 0.1 eV. The PAW data and the cutoff, of 528 eV, are the defaults of the DFT code.", "The remaining notes are on the crystal's structure and ground state.", "Another structure of this formula, one from Alexandria in space group Fm-3m, lies 43 meV per atom below the crystal."]}, "run_times": {"this_property": ["r²SCAN single point (8 atoms, 576 k-points, spin-polarised): 24 s on 4 vCPUs (Intel Xeon).", "NumPy and SciPy, dipolar sum over the spin density: 3 s on 4 vCPUs (Intel Xeon).", "r²SCAN single point with force-theorem magnetic anisotropy, continued from the converged state, 2 runs (8 atoms, 576 k-points, spin-polarised): 2.8 min (4,608-point k-mesh for the non-self-consistent bands) and 7.5 min (15,552-point k-mesh for the non-self-consistent bands) on 4 vCPUs (Intel Xeon).", "Together these used 43 vCPU-minutes."]}}